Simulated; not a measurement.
{"formula": "Ba3UN4", "space_group": "Fmm2", "property": "lattice thermal conductivity", "of": {"temperature_K": 300}, "method": {"name": "the phonons' Boltzmann equation by relaxation times, with three-phonon and isotope scattering, and wave-like tunnelling between branches, on forces from r²SCAN", "program": "The DFT code and phono3py 4.13, with our own scripts for the force constants", "known_error": "In our tests near 300 K, some in PBEsol, crystals that were too anharmonic for this method or had imaginary modes came out at 0.3 to 4 times the measured value."}, "notes": ["The crystal is taken as perfectly ordered, and any mixing of its elements on one kind of site, as in a solid solution, would usually lower the conductivity, and greatly if their masses differ widely.", "An element's sites are numbered in the order in which the structure lists them.", "Wavevectors q are in the reciprocal axes of the conventional cell.", "The vibrations are calculated without spin–orbit coupling, which can shift them with such heavy atoms.", "The remaining notes are on the crystal's structure and ground state.", "In our tests against measurement, r²SCAN bound U₂N₃ too strongly, by 0.12 to 0.15 eV per atom, though it had UN's formation energy right.", "With spin–orbit coupling a gap in r²SCAN is usually too narrow, so it needn't be nearer the real one than the gap without."], "caution": "Some of these results are doubtful; see the notes after them.", "structure": {"cell": {"a": 7.815, "b": 11.07, "c": 7.71}, "sites": [["Ba", "4a", 0, 0, 0], ["Ba", "8b", 0.25, 0.25, 0.2463], ["U", "4a", 0, 0, 0.5157], ["N", "8c", 0, 0.1817, 0.4914], ["N", "8d", 0.2028, 0, 0.6999]], "relaxed_in": "r²SCAN", "starting_structure": "a calculated one, made by putting other elements into a structure from the Materials Project or the Crystallography Open Database and relaxing it with the learned potential PET-OMat"}, "values": {"conductivity_W_per_m_K": null}, "ground_state": {"method": "r²SCAN", "program": "dft", "energy_above_hull_meV_per_atom": 0, "magnetic_order": "none"}, "notes_on_the_results": {"notes": ["The conductivity isn't settled, since the fitted force constants give imaginary phonons, among them one of 8i cm⁻¹ at q = (0, 0, 2/3) (in the Brillouin zone of Fmm2), moving the atoms mostly along b, with 88% of its kinetic energy on Ba (77% on Ba1 and 11% on Ba2), which may be the fit's error or a real instability.", "With the imaginary modes simply left out, phono3py gives 1.7 W/(m K) at 300 K, as a mean over directions, with principal values from 1.2 to 2.5. That is by relaxation times and tunnelling, and without four-phonon scattering. It may be far off, and counts as no value. In our test in DFT, five real crystals with modes of up to 110i cm⁻¹ came out at 0.3 to 1.9 times their measured conductivities.", "Its harmonic spectrum, by frozen waves, leaves it unsettled whether any mode is imaginary. The lowest came out at 2i cm⁻¹ at the zone-boundary point q = (0, 0, 1).", "The remaining notes are on the crystal's structure and ground state.", "At its size, the gap in r²SCAN is typically 20 to 40% too narrow, by our tests, and can be under half the real one."]}, "run_times": {"this_property": ["Drawing of randomly displaced supercells: 2 s on 4 vCPUs (AMD EPYC).", "r²SCAN single point, 74 runs: from 8 s (40 atoms, 9 k-points) to 28 s (40 atoms, 12 k-points) on 16 vCPUs (Intel Xeon), summing to 20 min.", "r²SCAN single point, 108 runs: from 22 s (24 atoms, 9 k-points) to 54 s (32 atoms, 12 k-points) on 4 vCPUs (Intel Xeon), summing to 72 min.", "r²SCAN DFPT permittivity and Born charges with their ground state (8 atoms, 128 k-points, 128-point k-mesh for the field's response in a reduced basis, 576-point k-mesh for the sum of the electric susceptibility): 2.0 min on 16 vCPUs (Intel Xeon).", "phono3py, harmonic phonons, after a fit of force constants to given forces (8 atoms, 1,260 q-points): 40 s on 16 vCPUs (AMD EPYC).", "phono3py, phonon Boltzmann transport by relaxation times with three-phonon scattering, after a fit of force constants to given forces (8 atoms, 1,260 q-points): 2.2 min on 16 vCPUs (AMD EPYC).", "Together these used 11 vCPU-hours."]}}